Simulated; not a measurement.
{"formula": "ScTiAs2", "space_group": "R-3m", "property": "optical response and colour of a metal", "method": {"name": "r²SCAN", "program": "dft", "known_error": "In our tests on 21 metals, its reflectance near 633 nm missed the measured one by 4 percentage points in the median, but by 19 to 28 in copper, TiN and AuAl₂, and in an earlier test by 38 in VN."}, "notes": ["The spectrum is that of independent particles, without local fields or spin–orbit coupling. The free electrons' damping isn't calculated, but taken as 0.1 eV. The transitions between bands are smeared by 0.1 eV, and their lifetimes, which would smooth peaks and dips, are left out.", "A reflectance is a flat surface's at normal incidence, and the colour is that of its mirror reflection in daylight. They and ε are means over polarisations. The film is free-standing and has that mean ε, and the sunlight is AM1.5G. The sphere is far smaller than the wavelength, and a value for a range is a mean over photon energy. The dip is the lowest clear local minimum from 390 to 750 nm, and its place is only rough.", "These are the figures of the magnetic order that is given, and can change much with that order. The plasma energy and colour can be far off if the moments are false.", "The lowest plasmon is taken as the first energy at which ε₁ rises through zero with an ε₂ under 2, or under 5 if that zero is sharp. The strongest peak of energy loss can lie far higher. Over 8 eV ε₁ often grazes zero, so the plasmon can be many eV wide, and another zero could have counted. Its energy hasn't been tested against measurement."], "caution": "The crystal's structure or ground state is in some doubt; see the notes after the results.", "structure": {"cell": {"a": 3.748, "c": 18.531}, "sites": [["Sc", "3a", 0, 0, 0], ["Ti", "3b", 0, 0, 0.5], ["As", "6c", 0, 0, 0.2458]], "relaxed_in": "r²SCAN", "starting_structure": "a calculated one from the Alexandria database"}, "values": {"unscreened_plasma_energy_of_free_electrons_eV": 3.76, "least_unscreened_plasma_energy_over_polarisations_eV": 3.57, "polarisation_of_plasmon_and_onset": "none, as they are those of the mean ε", "lowest_plasmon_eV": 8.44, "interband_onset_eV": null, "reflectance_percent": {"450 nm": 43, "550 nm": 41, "633 nm": 42, "650 nm": 42}, "permittivity_at_633_nm": {"ε1": 6.4, "ε2": 13}, "dip_in_reflectance": {"wavelength_nm": 530, "reflectance_percent": 41}, "interband_ε2": {"0.5 eV": 24, "0.75 eV": 16, "1 eV": 18, "1.25 eV": 14, "1.5 eV": 14, "2 eV": 13, "3 eV": 14, "5 eV": 8.7}, "colour_CIELAB": {"L*": 70, "a*": 1, "b*": -2, "C*": 2}, "sunlight_absorbed_by_an_opaque_piece_percent": 54, "daylight_through_a_10_nm_film_percent": 32, "width_of_hyperbolic_range_eV": 0.0, "absorption_of_a_small_sphere_in_water_um2_per_um3": {"400 to 700 nm": 13, "700 to 1350 nm": 7.5}, "mean_interband_ε2_from_800_to_2500_nm": 16}, "ground_state": {"method": "r²SCAN", "program": "dft", "energy_above_hull_meV_per_atom": 51, "magnetic_order": "ferromagnetic", "kind_of_order_is_decided_in_this_method": false}, "notes_on_the_results": {"notes": ["The free electrons' plasma energy is 3.76 eV (3.8 across c and 3.6 along c). The mean ε₁ first rises through zero at 0.94 eV, but with an ε₂ of 19 that is too damped to count as a plasmon. The lowest zero that is sharp, or has little loss, is the plasmon at 8.44 eV.", "Up to 8 eV, the mean ε₂ of the transitions between bands has a local peak of 8.0 at 7.3 eV. It is already over 1 at 0.3 eV, the lowest energy that is looked at, so no onset is given. A clear window, in which it stays under 1 just above the plasmon, is looked for only where the plasmon lies under 5 eV.", "At 633 nm, depending on the polarisation, it reflects 41% across c and 43% along c, a contrast of 2 points.", "The absorption of a small sphere of it in water has no strong, clear peak between 0.5 and 5 eV, but rises to 58 μm² per μm³ by 5 eV. The sphere's plasmon needs ε₁ near −3.5 and a small ε₂.", "From 0.72 eV to 1.16 eV, ε₁ is negative for one polarisation and positive for another, and that is the widest of several such stretches. But to count as hyperbolic it has to be larger in size than ε₂ in both, and no such range is 0.05 eV wide. Within that stretch it comes nearest at 0.82 eV, where ε is −8.8 + 20i across c and 6.6 + 15i along c.", "The remaining notes are on the crystal's structure and ground state.", "The magnetic order is undecided, since the lowest states are too close to rank with confidence. DFT often gives a metal weak moments that the real one lacks, so this one's may not be real."]}, "run_times": {"this_property": ["r²SCAN single point with independent-particle optics (4 atoms, 3,136 k-points, 61 bands, k·p interpolation between the k-points, spin-polarised): 49 s on 16 vCPUs (AMD EPYC)."]}}